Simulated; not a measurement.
{"formula": "SrMg2As2", "space_group": "P-3m1", "property": "point defect", "of": {"defect": "Al on Mg's site"}, "method": {"name": "DD-RSH-CAM supercell at one k-point, with the atoms held where r²SCAN+rVV10 left them after a search in PBEsol, and corrected for its size", "program": "VASP 6.6.1, with our DFT code for the band gap and the permittivities, and pydefect 0.10.1 for the correction", "known_error": "Seventeen donors' levels were 0.19 eV from measured ones on average, but the six deeper than 0.1 eV were 0.4 off and the worst 1.7."}, "notes": ["Charges from +1 to −1 were calculated, in a supercell of 50 atoms whose images lie 10.6 Å apart. There, at one mean-value k-point, away from Γ, VASP relaxed ten defect structures with PBEsol, and then, with r²SCAN+rVV10, the best at each charge that the defect held. A relaxation stops, often at its first step in the second functional, once it is predicted to gain under 4 meV more in the first or 8 meV in the second, and that gain is counted. One that runs out of steps may have up to 50 meV left. The size correction (after Kumagai and Oba) uses a static permittivity of 12.4 to 14.2 by axis.", "Only the nearest neighbours are listed, so longer bonds may be left out.", "A shallow level's depth isn't the hybrid's own, since the model takes its mass and permittivity from the study in r²SCAN.", "The remaining notes are on the crystal's structure and ground state.", "The gap in r²SCAN+rVV10 is typically 20 to 30% too narrow, by our tests."], "caution": "Some of these results are doubtful; see the notes after them.", "structure": {"cell": {"a": 4.401, "c": 7.385}, "sites": [["Sr", "1a", 0, 0, 0], ["Mg", "2d", "1/3", "2/3", 0.3715], ["As", "2d", "1/3", "2/3", 0.738]], "relaxed_in": "r²SCAN+rVV10", "starting_structure": "a calculated one from the Materials Project"}, "values": {"host_band_gap_eV": 2.14, "stable_charges": [1, 0], "further_charges_may_be_stable": true, "transition_levels": [{"charges": "+1/0", "above_valence_band_eV": 2.11, "below_conduction_band_eV": 0.03, "kind": "shallow donor"}]}, "ground_state": {"method": "r²SCAN+rVV10", "program": "our DFT code", "energy_above_hull_meV_per_atom": 0, "magnetic_order": "none"}, "notes_on_the_results": {"notes": ["VASP then ran DD-RSH-CAM on two of the defect's structures and on the perfect cell, with the atoms held. Those are the states that were stable in r²SCAN or might become so, and the hybrid hasn't tested any other charge. The valence-band top is the perfect cell's highest level, moved by r²SCAN's step from its k-point to the true top, and the gap of 2.1 eV is DD-RSH-CAM's by our DFT code. DD-RSH-CAM's share of exact exchange falls from 100% at short range to 13% at long range, which is the inverse of the crystal's electronic permittivity, and is half way between at 0.4 Å.", "As the Fermi level rises through the gap, the defect's charge goes from +1 to 0. (+1/0) is shallow: no deeper state of its electron was found, and a hydrogen-like model with a calculated band mass of 0.38 free-electron masses binds it by roughly 0.03 eV. No negative state was found to be stable in the gap.", "Counting from the valence-band top, the study from r²SCAN+rVV10's energies, in HSE06's gap of 2.0 eV, has (+1/0) shallow, about 0.03 eV from the conduction-band bottom by a hydrogen-like model.", "At a charge of +1, it has 4 As at 2.54 Å and 3 Mg at 3.19 Å, where Mg had 4 As at 2.67 to 2.71 Å and 3 Mg at 3.17 Å.", "In DD-RSH-CAM some of the charge is in a band at a charge of 0, so that state is left out.", "At a charge of −1 the extra electrons spread widely from each of the search's usual starting structures that settled in PBEsol, whose conduction band lies too low. So four distorted starting structures were relaxed again at a k-point where that band lies 0.41 eV higher. None gave a settled structure with those electrons localised in the gap. A DX centre isn't ruled out.", "These further numbers aren't settled. A state at a charge of 0 isn't counted, since some of the charge is in a band. If it is counted, then by DD-RSH-CAM's own states, at +1 and 0, (+1/0) lies 0.26 eV below the conduction-band bottom. The energy of so spread an electron depends on the cell. At its one k-point, the perfect crystal's lowest empty level lies 0.17 eV above the conduction-band bottom, and the electron gains up to 0.23 eV by exchange with itself."]}, "run_times": {"this_property": ["Our DFT code, r²SCAN DFPT permittivity and Born charges with their ground state (5 atoms, 144 k-points, 320-point k-mesh for the density and further k-points of its own for the field's response): 38 s on 4 vCPUs (AMD EPYC).", "Our DFT code, RPA@r²SCAN dielectric matrix at one q-point with its ground state (5 atoms, 9 k-points, 1,112 empty bands, 150 eV screening cutoff): 17 s on 16 vCPUs (AMD EPYC).", "Our DFT code, DD-RSH-CAM single point (5 atoms, 75 k-points): 12 s on 16 vCPUs (AMD EPYC).", "Our DFT code, DD-RSH-CAM's screened stand-in single point with band energies (5 atoms, 75 k-points, bands at 4 k-points): 27 s on 16 vCPUs (AMD EPYC).", "Our DFT code, r²SCAN single point, 2 runs (5 atoms): 6 s (75 k-points) and 7 s (375 k-points) on 4 vCPUs (AMD EPYC).", "Our DFT code, r²SCAN single point with band energies, 2 runs (5 atoms, 75 k-points): 7 s (bands at 25 k-points) and 9 s (bands at 69 k-points) on 4 vCPUs (AMD EPYC).", "Our DFT code, HSE06 single point with band energies (5 atoms, 75 k-points, bands at 4 k-points): 20 s on 16 vCPUs (AMD EPYC).", "Our DFT code, r²SCAN single point with band energies (5 atoms, 196 k-points, bands at 4 k-points): 6 s on 4 vCPUs (AMD EPYC).", "Our DFT code, r²SCAN DFPT Γ-point phonons, permittivity and Born charges with their ground state (5 atoms, 144 k-points, 320-point k-mesh for the density and further k-points of its own for the field's response): 20 s on 16 vCPUs (AMD EPYC).", "pydefect, finite-size charge corrections, 10 runs: 2 s each on 4 vCPUs, summing to 20 s.", "Its runs, timed or not, include those on the perfect crystal, and the semilocal search for the defect's structures."]}}